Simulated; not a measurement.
{"formula": "Ca4Te3S", "space_group": "P2/c", "property": "electric field gradients and quadrupole couplings", "method": {"name": "r²SCAN+rVV10", "program": "dft", "known_error": "In our tests on 74 crystals, 83 quadrupole couplings of various elements lay typically 10% from the measured ones, and within 25% four times in five, though small ones can be far off."}, "notes": ["The gradients are for atoms at rest. Vzz is the tensor's principal value of largest size. A coupling is the size of eQVzz/h, for the isotope's tabulated quadrupole moment Q (Stone, IAEA, INDC(NDS)-0833, 2021). A site's number counts its element's sites in the structure's order.", "Spin–orbit coupling is left out, which can move the gradients at and beside Te. In our tests it moved some heavy elements' by next to nothing, and Bi's in Bi₂Se₃ by over half.", "The remaining notes are on the crystal's structure and ground state.", "The gap in r²SCAN+rVV10 is typically 20 to 30% too narrow, by our tests.", "With spin–orbit coupling a gap in r²SCAN+rVV10 is usually too narrow, so it needn't be nearer the real one than the gap without."], "caution": "Some of these results are doubtful; see the notes after them.", "values": {"sites": {"Ca1": {"Vzz_1e21_V_per_m2": 0.88, "asymmetry": 0.45, "isotope": "43Ca", "quadrupole_coupling_size_MHz": 0.866, "highest_NQR_line_MHz": 0.182}, "Ca2": {"Vzz_1e21_V_per_m2": -0.75, "asymmetry": 0.49, "isotope": "43Ca", "quadrupole_coupling_size_MHz": 0.737, "highest_NQR_line_MHz": 0.154}, "Te1": {"Vzz_1e21_V_per_m2": -4.37, "asymmetry": 0.28}, "Te2": {"Vzz_1e21_V_per_m2": 4.87, "asymmetry": 0.84}, "Te3": {"Vzz_1e21_V_per_m2": -4.44, "asymmetry": 0.37}, "S": {"Vzz_1e21_V_per_m2": -0.71, "asymmetry": 0.75, "Vzz_axis": "at 43° to its shortest bond (to Ca)", "isotope": "33S", "quadrupole_coupling_size_MHz": 1.19, "highest_NQR_line_MHz": 0.65}}}, "structure": {"cell": {"a": 7.588, "b": 8.762, "c": 7.561, "beta": 109.51}, "sites": [["Ca", "4g", 0.2569, 0.1373, 0.0126], ["Ca", "4g", 0.2701, 0.3855, 0.4957], ["Te", "2e", 0, 0.1262, 0.25], ["Te", "2e", 0, 0.6234, 0.25], ["Te", "2f", 0.5, 0.8733, 0.25], ["S", "2f", 0.5, 0.3797, 0.25]], "relaxed_in": "r²SCAN+rVV10", "starting_structure": "a calculated one from the Alexandria database"}, "ground_state": {"method": "r²SCAN+rVV10", "program": "dft", "energy_above_hull_meV_per_atom": 45, "magnetic_order": "none"}, "notes_on_the_results": {"notes": ["By Löwdin's projections, S's p orbital along the axis of Vzz holds 1.68 electrons, and the two across it 1.67 each on average. These counts move charge from anions to cations, so they compare only between sites with like neighbours, and to about 0.03 electron. In our tests an imbalance of under 0.2 electron followed the gradient poorly.", "Where the asymmetry is near 1, Vzz's sign and axis say little."]}, "run_times": {"this_property": ["r²SCAN+rVV10 single point with electric field gradients (16 atoms, 90 k-points): 12 s on 16 vCPUs (AMD EPYC).", "r²SCAN+rVV10 single point (16 atoms, 90 k-points): 20 s on 16 vCPUs (AMD EPYC).", "Together these used 8.5 vCPU-minutes."]}}